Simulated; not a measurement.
{"formula": "C24H23NO5S", "space_group": "P1", "property": "refractive index and optical absorption", "method": {"name": "r²SCAN+rVV10 by independent particles, moved to HSE06's gap, without excitons, local fields, phonons or spin–orbit coupling", "program": "dft", "known_error": "In our tests on three crystals of molecules or rare-gas atoms the refractive index was 6 to 9% too high, partly because their relaxed cells are denser than the measured ones."}, "notes": ["Local fields, which are strong in a molecule or a molecular ion, would lower the index most along its bonds, and can halve the birefringence, though they hardly changed a carbonate's.", "The onsets rest on HSE06's gap, which is too narrow in such crystals, and leave out excitons, which lower a real edge and so take back much of that error, or reverse it. In our two tests, that gap lay 0.3 and 0.4 eV above the measured edge of absorption.", "Coordinates of k are in the reciprocal axes of the conventional cell.", "The remaining notes are on the crystal's structure and ground state.", "In a crystal of molecules, the gap in r²SCAN+rVV10 was typically 35 to 45% narrower than by G₀W₀ in our tests."], "caution": "Some of these results are doubtful; see the notes after them.", "structure": {"cell": {"a": 7.767, "b": 8.175, "c": 8.529, "alpha": 77.18, "beta": 74.53, "gamma": 87.46}, "sites": [["C", "1a", 0, 0, 0], ["C", "1a", 0.0007, 0.8272, 0.0626], ["C", "1a", 0.0521, 0.7664, 0.2093], ["C", "1a", 0.054, 0.109, 0.0819], ["C", "1a", 0.0724, 0.5239, 0.6609], ["C", "1a", 0.0802, 0.1378, 0.4986], ["C", "1a", 0.1098, 0.8771, 0.2873], ["C", "1a", 0.1128, 0.0503, 0.2248], ["C", "1a", 0.1427, 0.2712, 0.5705], ["C", "1a", 0.1712, 0.1721, 0.31], ["C", "1a", 0.3394, 0.504, 0.9691], ["C", "1a", 0.4111, 0.5502, 0.0882], ["C", "1a", 0.4322, 0.3763, 0.9049], ["C", "1a", 0.4714, 0.9399, 0.7815], ["C", "1a", 0.5579, 0.4581, 0.1142], ["C", "1a", 0.5914, 0.8839, 0.3497], ["C", "1a", 0.6003, 0.7598, 0.2601], ["C", "1a", 0.6065, 0.844, 0.5131], ["C", "1a", 0.6035, 0.9798, 0.6092], ["C", "1a", 0.6284, 0.5928, 0.3314], ["C", "1a", 0.6329, 0.6768, 0.5845], ["C", "1a", 0.6456, 0.5535, 0.4946], ["C", "1a", 0.6532, 0.4552, 0.2401], ["C", "1a", 0.793, 0.9937, 0.6245], ["H", "1a", 0.044, 0.6324, 0.2615], ["H", "1a", 0.0486, 0.2433, 0.035], ["H", "1a", 0.0548, 0.478, 0.7944], ["H", "1a", 0.1231, 0.018, 0.5614], ["H", "1a", 0.1387, 0.2991, 0.2534], ["H", "1a", 0.1511, 0.8274, 0.4004], ["H", "1a", 0.211, 0.5635, 0.6007], ["H", "1a", 0.2237, 0.5625, 0.9336], ["H", "1a", 0.3157, 0.17, 0.2943], ["H", "1a", 0.3546, 0.6451, 0.1562], ["H", "1a", 0.3367, 0.9238, 0.7707], ["H", "1a", 0.4063, 0.3199, 0.8099], ["H", "1a", 0.4681, 0.0412, 0.8468], ["H", "1a", 0.5081, 0.8253, 0.8576], ["H", "1a", 0.5683, 0.0981, 0.5369], ["H", "1a", 0.5789, 1.0141, 0.2901], ["H", "1a", 0.5954, 0.795, 0.1312], ["H", "1a", 0.6467, 0.6442, 0.7106], ["H", "1a", 0.6691, 0.4248, 0.5501], ["H", "1a", 0.8339, 0.2086, 0.4435], ["H", "1a", 0.9113, 0.7755, 0.8902], ["H", "1a", 0.9545, 0.0476, 0.889], ["H", "1a", 0.9806, 0.6253, 0.6392], ["O", "1a", 0.0235, 0.3921, 0.5925], ["O", "1a", 0.2881, 0.2695, 0.5979], ["O", "1a", 0.7488, 0.3347, 0.2741], ["O", "1a", 0.8549, 0.883, 0.7181], ["O", "1a", 0.9503, 0.7147, 0.9872], ["N", "1a", 0.8888, 0.128, 0.5263], ["S", "1a", 0.606, 0.3117, -0.0101]], "relaxed_in": "r²SCAN+rVV10", "starting_structure": "a measured one from the Crystallography Open Database"}, "values": {"refractive_index_at_long_wavelengths": 1.78, "electronic_permittivity": 3.15, "refractive_index_at_589_nm": 1.83, "refractive_index_at_589_nm_by_polarisation": {"at 43° from a": 1.62, "at 41° from b": 1.88, "at 32° from c": 1.98}, "birefringence_at_long_wavelengths": 0.303, "birefringence_at_589_nm": 0.362, "abbe_number": 16, "onset_of_direct_absorption_at_1_per_μm_eV": 3.09, "onset_above_band_gap_eV": 0.02, "onset_of_direct_absorption_at_10_per_μm_eV": 3.97, "direct_absorption_at_589_nm_per_μm": 0, "efficiency_of_an_ideal_solar_cell_0.5_μm_thick_by_direct_absorption_percent": 1.4}, "ground_state": {"method": "r²SCAN+rVV10", "program": "dft", "energy_above_hull_meV_per_atom": 184, "magnetic_order": "none"}, "notes_on_the_results": {"notes": ["Every transition is moved up by 0.76 eV, which makes the least direct gap 3.09 eV, as in HSE06. That is also its band gap, to within 0.02 eV.", "The transition across r²SCAN+rVV10's least direct gap, at the zone-boundary point k = (0.5, 0, 0), is weak: its Kane energy 2|p|²/m is 0.14 eV, as a mean over polarisations. The first transition at that point whose mean Kane energy is 1 eV or more lies 0.88 eV higher.", "Some polarisation reaches 1 per μm at 3.09 eV, but from 3.31 to 3.92 eV none does, and only at 3.99 eV do they all. The first polarisation lies at 35° from b and the last at 43° from a, 57° apart. In between, the strongest absorption falls back to 0.00 per μm, at 3.45 eV.", "Up to 10 eV, the mean ε₂, smoothed by 0.1 eV, has 6 peaks, of which the lowest in energy and the most prominent are 3.1 at 4.1 eV, 1.8 at 4.6 eV, 3.2 at 5.9 eV and 2.3 at 6.6 eV.", "Sunlight (AM1.5G) offers 1.5 mA/cm² above the band gap of 3.07 eV, of which a film 500 nm thick on a mirror, with no reflection at its front, absorbs 0.6. With only the radiative loss of a perfect absorber with that gap, a film's efficiency would be 1.4%.", "A weaker band lies below the main absorption, and the onset at 1 per μm may be either's.", "The remaining notes are on the crystal's structure and ground state.", "Its volume ends 8% smaller than in the measured structure from which it began. The calculation leaves out thermal and zero-point expansion."]}, "run_times": {"this_property": ["HSE06 single point with band energies (54 atoms, 18 k-points, bands at 7 k-points): 38 s on 32 vCPUs (Intel Xeon).", "r²SCAN+rVV10 single point with independent-particle optics (54 atoms, 36 k-points, 18-point k-mesh for the optics, 207 bands, k·p interpolation between the k-points): 41 s on 16 vCPUs (AMD EPYC).", "r²SCAN+rVV10 single point with independent-particle optics (54 atoms, 36 k-points, 1 k-point for the optics, 70 empty bands): 33 s on 16 vCPUs (AMD EPYC).", "Together these used 40 vCPU-minutes."]}}